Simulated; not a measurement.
{"material": "amorphous Hf₃₈Zr₂₉La₂₁Mg₁₂ oxynitride with 40% N", "nominal_atomic_percent": {"Hf": 15.33, "La": 8.47, "Mg": 4.84, "N": 23.87, "O": 35.8, "Zr": 11.7}, "how_its_cells_were_made": "The learned potential PET-MAD-S 1.6 cooled 6 melts of about 101 atoms (starting temperature 4400 to 4500 K) at 97 to 99 K/ps, with its pressure corrected to DFT's, to 45% of their starting temperature, and then to 300 K in a few ps. VASP, in r²SCAN+rVV10 without spin, then relaxed each glass's atoms and volume at 0 K. Springs kept the hot anions from pairing. So fast a quench leaves more disorder than a real glass has, and the composition may really crystallise or unmix.", "cell": "Number 1 of 6. One cell's values scatter about the glass's.", "atoms_in_the_cell": {"Hf": 16, "La": 9, "Mg": 5, "N": 25, "O": 37, "Zr": 12}, "structure": {"method": "A learned potential's quench, last relaxed in r²SCAN+rVV10 by our DFT code.", "cubic_cell_side_angstrom": 11.303, "positions_angstrom": {"Hf": [[0.53, 1.78, 3.95], [3.92, 5.58, 9.35], [6.75, 11.27, 7.91], [3.05, 7.15, 5.95], [7.05, 3.57, 7.75], [5.22, 9.37, 5.64], [9.39, 1.08, 6.89], [11.07, 8.2, 3.1], [6.72, 6.09, 5.83], [4.14, 5.24, 3.0], [1.12, 5.06, 3.91], [11.01, 3.74, 6.42], [7.61, 0.88, 10.79], [4.67, 10.85, 11.25], [5.13, 7.75, 0.53], [2.77, 9.56, 8.75]], "La": [[11.01, 0.0, 0.97], [2.53, 2.76, 0.9], [10.81, 4.82, 0.79], [3.57, 3.84, 6.29], [7.17, 4.59, 11.26], [3.04, 10.64, 3.13], [6.25, 7.85, 8.73], [1.77, 7.87, 0.54], [9.92, 9.78, 9.2]], "Mg": [[7.24, 7.7, 3.41], [1.47, 1.14, 8.94], [6.82, 4.07, 3.57], [9.14, 5.73, 3.54], [1.18, 4.17, 9.3]], "N": [[3.13, 5.56, 4.66], [4.82, 3.35, 3.36], [7.15, 2.8, 9.6], [8.7, 7.5, 10.26], [9.11, 1.97, 0.41], [7.61, 9.4, 7.57], [4.65, 10.19, 7.56], [2.68, 5.8, 7.61], [5.22, 2.96, 0.25], [5.19, 7.37, 6.41], [4.76, 0.2, 4.97], [8.42, 4.47, 2.17], [8.38, 7.13, 5.37], [8.55, 0.63, 8.82], [7.79, 0.3, 5.99], [5.14, 4.35, 8.27], [1.83, 8.48, 7.08], [5.67, 1.8, 7.15], [11.12, 5.49, 7.65], [10.47, 5.09, 4.93], [5.56, 6.29, 10.51], [7.26, 1.97, 3.27], [10.5, 8.97, 4.98], [9.51, 4.52, 10.11], [1.38, 3.36, 5.22]], "O": [[0.95, 7.05, 4.74], [1.49, 1.1, 2.27], [10.62, 8.87, 1.05], [3.78, 6.71, 1.59], [11.17, 0.56, 10.01], [5.75, 0.53, 9.7], [10.44, 10.69, 7.01], [10.38, 7.82, 7.89], [6.37, 0.22, 0.95], [2.32, 4.52, 2.27], [11.17, 3.41, 2.76], [10.25, 0.83, 3.0], [3.18, 2.06, 8.17], [8.68, 10.38, 11.24], [3.93, 0.76, 1.49], [0.29, 2.65, 8.24], [6.87, 9.3, 4.48], [9.13, 3.07, 7.5], [1.02, 8.91, 9.73], [3.37, 7.74, 9.55], [3.01, 11.15, 10.07], [0.51, 3.09, 10.88], [7.59, 5.67, 7.8], [6.82, 3.98, 5.6], [9.12, 7.54, 2.65], [1.07, 6.03, 10.33], [1.91, 11.08, 7.57], [0.42, 6.46, 2.27], [3.55, 8.85, 4.75], [1.27, 9.33, 2.5], [6.77, 8.0, 1.57], [5.7, 9.24, 10.51], [1.53, 0.13, 4.88], [10.36, 1.99, 5.4], [6.14, 6.01, 3.8], [3.75, 9.34, 0.99], [3.09, 3.94, 10.08]], "Zr": [[8.51, 9.41, 5.73], [9.34, 6.07, 8.86], [0.77, 9.97, 6.05], [8.61, 8.48, 0.69], [3.8, 0.58, 6.82], [4.88, 2.58, 9.45], [9.96, 2.5, 9.7], [9.05, 2.45, 2.42], [10.5, 6.88, 5.95], [5.54, 1.95, 1.96], [1.1, 7.03, 8.49], [6.35, 1.52, 5.1]]}}, "density": {"method": "The volume that VASP's r²SCAN+rVV10 gave after the learned potential's quench.", "known_error": "It was 4% from the measured density (root mean square) in 45 oxide glasses and dense films.", "g_per_cm3": 7.2}, "thermal_conductivity": {"method": "Calculated by the harmonic theory of Allen and Feldman, in r²SCAN+rVV10 without spin, by our plane-wave PAW DFT code. That relaxed the cell's atoms again at its volume, to 0.003 eV/Å, and found its force constants by perturbation theory, at 500 eV and Γ. They were interpolated to 4×4×4 wavevectors, with the long-ranged forces of the Born charges. A mode's diffusivity sums its couplings to the others by the heat flux, and we gave that sum's delta function a Gaussian's standard deviation of 1 meV, which is four spacings of the lower half of the modes. The modes have Bose–Einstein statistics, and the structure is frozen at every temperature. Anharmonicity, the long free paths of sound waves, any electrons' heat and a film's interfaces are left out.", "known_error": "It usually reads low, and it failed its check on films. For about 55 bulk oxide glasses at room temperature, it gave a median 0.8 of the measured value, and 0.65 to 1.1 for eight in ten. About a quarter of those were measured as diffusivities, which we multiplied by our own heat capacities. For 19 oxide and nitride films the median was 0.8 too, but that range was 0.5 to 1.6, and it predicted the changes between one laboratory's films no better than assuming none. In–Zn and In–Ga–Zn oxides read 0.45 to 0.75, and no oxide of Hf or Zr could be checked. Other temperatures are nearly unchecked, and the cold values can be much lower still, as Si₃N₄'s was at 100 K.", "cautions": ["Some of these results are doubtful; see the notes after them."], "at_300_k_w_per_m_k": 0.801, "along_x_y_and_z_at_300_k_w_per_m_k": [0.794, 0.823, 0.787], "by_temperature_w_per_m_k": {"100 K": 0.414, "150 K": 0.563, "200 K": 0.671, "250 K": 0.748, "300 K": 0.801, "400 K": 0.867, "500 K": 0.902, "600 K": 0.923}, "notes_on_the_results": {"cautions": ["In this cell, some interpolated modes away from Γ are imaginary, and are left out."]}}, "dielectric_response": {"method": "Perturbation theory in r²SCAN+rVV10 by our DFT code, on a shifted 2×2×2 mesh, with the ions' part from the harmonic modes at Γ. One soft mode can dominate that part in a cell.", "known_error": "These weren't themselves checked against measurements. In 356 oxide cells both constants were a median 2% above those of a method in VASP, whose static constant erred by about 25% against measured oxides. That one was 1.6 to 1.8 times too high for five of nine films with much La or Zr, and only 0.4 to 0.6 of the four highest measured constants, those of Nb₂O₅, SrTa₂O₆, LaLuO₃ and a bismuth borate.", "electronic_dielectric_constant": 5.54, "static_dielectric_constant": 25.7, "mean_born_charges_e": {"Hf": 4.71, "La": 4.22, "Mg": 2.12, "N": -3.24, "O": -2.65, "Zr": 4.6}}, "run_times": ["r²SCAN+rVV10 relaxation, perturbation theory with a field and Allen–Feldman sums in our DFT code (104 atoms): 686 s on 16 vCPUs (AMD EPYC)."]}